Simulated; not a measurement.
{"property": "binding energies and charge levels of a defect pair", "host": "wurtzite GaN", "formula": "GaN", "space_group": "P6_3mc", "defect": "P on a site of N next to a vacancy of Ga", "symbol": "P_N–v_Ga", "method": "The defects' values and the gaps are calculated by DFT, and not measured. The main ones are the hybrid HSE06's, with r²SCAN's beside them where those were obtained. The program is the DFT code (and for some runs version 0.2.0), a plane-wave PAW code, at 420 eV, with one mean-value k-point in each supercell. In every functional the cell is held at r²SCAN's lattice, and the host's sites and the distances between them are r²SCAN's. At each charge r²SCAN relaxed many starts in the small cell (sites, bonds made or broken, spins and random moves), and the best of those in the main cell. HSE06 then relaxed the best few at the charges that might be stable, with further starts where a carrier might settle on one atom. Charged cells have Kumagai and Oba's correction (Phys. Rev. B 89, 195205), by our own code, with the static permittivity. Band edges are the perfect crystal's in the same functional, a hybrid's from a coarse mesh plus r²SCAN's change to a fine one, and they aren't shifted to the measured gap. As a check of the size, r²SCAN's lowest structures were relaxed again in the large cell. There is no spin–orbit coupling, dispersion term or vibrational energy. Each run's spin is collinear and fixed. Open shells with no net spin were tried only on dangling bonds in a covalent crystal, or where some moments had turned over by themselves. Holes on separate anions were mostly tried only with parallel spins, so their net spin is undecided.", "known_error": "Against 60 measured levels of pairs, most of them in Si and none a deep one in an oxide, this method's HSE06 missed by 0.09 eV on average and by at most 0.42, so close levels or spins may be in the wrong order, and 14 of the 60 came out metastable or at or beyond a band's edge. Against 18 measured binding energies HSE06 missed by 0.21 eV on average and by at most 0.74, nearly always binding too strongly. Other functionals' values weren't checked against measurements. Levels in wide-gap oxides and nitrides are probably less sure, since they move with the share of exact exchange. The large cell moved about 95% of r²SCAN's levels and bindings by 0.09 eV or less, though it tends to move a layered host's further. Searching 61 defects again, with three times the random moves, found a lower state in HSE06 for 5 of them, by 0.2 to 0.5 eV, and at 7 of 183 stable charges.", "definitions": "The two parts are nearest neighbours of their kinds of site, and an interstitial lies beside its partner or on an atom beside it. A binding energy is the separate parts' energy less the pair's, so it's positive where they attract. At a fixed charge the parts share it in the cheapest way that their counted states allow, which may leave a hole (h⁺) or an electron (e⁻) to the crystal. At a given Fermi level each has its own stable charge, and electrons come and go at that level. A neutral defect is the lowest of its neutral state and its charged ones with their carriers given to the crystal, at the band's edge or self-trapped. Each charge has the lowest sites, shape and spin that were found for it, so a level may join states on unlike sites. Levels are thermodynamic. Stable charges, structures and unlabelled values are HSE06's. A level at or just beyond an edge is of a localised state, and may lie inside the real gap, above all where HSE06's is too narrow. Another functional's values are for the same charges, from its own valence band, and may lie outside its own gap. They're left out where no such state was obtained in it, or its lowest isn't counted. A state isn't counted if a carrier has over 30% of its weight spread on the far half of the atoms, so shallow, hydrogen-like levels are missing, and such a donor or acceptor shows as charged across the gap. Nor is one in which the host breaks down at an extreme charge, by joining its anions with more holes than the parts bring or by further atoms leaving their sites, though most that have a milder charge's shape do count, as do most pairs with v_O at +2. Such states weren't searched in full. A state's energy is its cell's less the perfect cell's, with its electrons exchanged at the valence band's top and no reservoir for its atoms. Its nearest atoms are in Å from its middle. An atom's moment is the spin in its share of the cell, which can be a neighbour's dangling bond's. A small v is a vacancy.", "notes_with_values_in_HSE06_unless_they_name_another_method": ["Some of these results are doubtful; see the notes after them."], "band_gap_eV": {"HSE06": 3.2, "r2SCAN": 2.35}, "binding_energies": {"at_fixed_charge": [{"reaction": "P_N(0) + v_Ga(0) → P_N–v_Ga(0)", "doubt": "Undecided, since in HSE06 it would move by +2.4 eV with the rearranged states that aren't counted.", "binding_eV": {"HSE06": 2.31}}, {"reaction": "P_N(0) + v_Ga(-1) → P_N–v_Ga(-1)", "binding_eV": {"HSE06": 2.5, "r2SCAN": 2.36, "r2SCAN_in_the_large_cell": 2.38}}, {"reaction": "P_N(0) + v_Ga(-2) → P_N–v_Ga(-2)", "binding_eV": {"HSE06": 1.91, "r2SCAN": 1.93, "r2SCAN_in_the_large_cell": 1.94}}, {"reaction": "P_N(0) + v_Ga(-3) → P_N–v_Ga(-3)", "binding_eV": {"HSE06": 1.23, "r2SCAN": 1.2, "r2SCAN_in_the_large_cell": 1.21}}], "by_fermi_level_in_HSE06": [{"fermi_level": "the valence band's top", "reaction": "P_N(+1) + v_Ga(+1) + 2 e⁻ → P_N–v_Ga(0)", "doubt": "Undecided, since in HSE06 it would move by +3.7 eV with the rearranged states that aren't counted.", "binding_eV": {"HSE06": 1.42}}, {"fermi_level": "mid-gap", "reaction": "P_N(0) + v_Ga(-1) → P_N–v_Ga(-1)", "doubt": "Undecided, since in HSE06 it would move by +2.2 eV with the rearranged states that aren't counted.", "binding_eV": {"HSE06": 2.5}}, {"fermi_level": "the conduction band's bottom", "reaction": "P_N(0) + v_Ga(-3) → P_N–v_Ga(-3)", "binding_eV": {"HSE06": 1.23}}], "between_neutral_defects_in_HSE06": {"doubt": "Undecided, since in HSE06 it would move by +2.4 eV with the rearranged states that aren't counted.", "binding_eV": {"HSE06": 2.31}, "with_their_carriers_in_the_crystal": []}, "further_apart_in_r2SCAN": {"charge": -3, "about": "Some pairings beyond nearest neighbours, on the nearest pair's kinds of site, each relaxed once at its spin, with no search. A negative energy means that it's bound more strongly.", "pairings": [{"sites_apart_Å": 3.23, "energy_above_the_nearest_pair_eV": {"r2SCAN": 1.0}}, {"sites_apart_Å": 3.73, "energy_above_the_nearest_pair_eV": {"r2SCAN": 1.19}}, {"sites_apart_Å": 3.74, "energy_above_the_nearest_pair_eV": {"r2SCAN": 1.16}}, {"sites_apart_Å": 3.74, "energy_above_the_nearest_pair_eV": {"r2SCAN": 1.17}}, {"sites_apart_Å": 4.54, "energy_above_the_nearest_pair_eV": {"r2SCAN": 1.16}}]}}, "stable_charges_in_HSE06": [0, -1, -2, -3], "charge_transition_levels": [{"transition": "(0/-1)", "above_valence_band_eV": {"HSE06": 1.23}, "below_conduction_band_in_HSE06_eV": 1.97}, {"transition": "(-1/-2)", "above_valence_band_eV": {"HSE06": 2.41, "r2SCAN": 1.79, "r2SCAN_in_the_large_cell": 1.79}, "below_conduction_band_in_HSE06_eV": 0.78}, {"transition": "(-2/-3)", "above_valence_band_eV": {"HSE06": 2.9, "r2SCAN": 2.47, "r2SCAN_in_the_large_cell": 2.46}, "below_conduction_band_in_HSE06_eV": 0.29}], "parts_alone": {"P_N": {"stable_charges_in_HSE06": [1, 0], "charge_transition_levels": [{"transition": "(+1/0)", "above_valence_band_eV": {"HSE06": 0.16, "r2SCAN": -0.08, "r2SCAN_in_the_large_cell": -0.07}, "below_conduction_band_in_HSE06_eV": 3.04}]}, "v_Ga": {"stable_charges_in_HSE06": [1, 0, -1, -2, -3], "charge_transition_levels": [{"transition": "(+1/0)", "above_valence_band_eV": {"HSE06": 0.72, "r2SCAN": 0.04, "r2SCAN_in_the_large_cell": 0.04}, "below_conduction_band_in_HSE06_eV": 2.48}, {"transition": "(0/-1)", "above_valence_band_eV": {"HSE06": 1.42, "r2SCAN": 0.98, "r2SCAN_in_the_large_cell": 1.0}, "below_conduction_band_in_HSE06_eV": 1.78}, {"transition": "(-1/-2)", "above_valence_band_eV": {"HSE06": 1.83, "r2SCAN": 1.36, "r2SCAN_in_the_large_cell": 1.35}, "below_conduction_band_in_HSE06_eV": 1.37}, {"transition": "(-2/-3)", "above_valence_band_eV": {"HSE06": 2.22, "r2SCAN": 1.74, "r2SCAN_in_the_large_cell": 1.74}, "below_conduction_band_in_HSE06_eV": 0.98}]}}, "states": [{"method": "HSE06", "charge": 0, "stable_for_fermi_levels_eV": [0.0, 1.23], "net_spin_μB": 1, "structure": "One P lies 0.86 Å from a 4-fold site of N, with 3 Ga at 2.38 to 2.41 Å and 3 N at 2.59 to 2.66 Å. A 4-fold site of Ga is empty, 1.10 Å from the P. Its largest moments, in μB, are 0.58 on N, 0.57 on N, -0.53 on N and 0.15 on P. With opposed moments it may be a broken-symmetry stand-in, in which case the true spin state and the gaps to other spins may differ.", "energy_eV": {"HSE06": 3418.995}, "of_which_Kumagai_Oba_correction_eV": 0, "nearest_atoms": ["P 0.00 -0.01 0.55", "N 0.00 -1.95 -1.17", "N -1.73 1.01 -1.19", "N 1.74 1.01 -1.19", "Ga 0.00 -1.92 1.97", "Ga -1.67 0.98 1.98", "Ga 1.68 0.98 1.97"]}, {"method": "HSE06", "charge": -1, "stable_for_fermi_levels_eV": [1.23, 2.41], "net_spin_μB": 0, "structure": "One P lies 0.93 Å from a 4-fold site of N, with 1 N at 1.94 Å and 3 Ga at 2.33 to 2.55 Å. A 4-fold site of Ga is empty, 1.09 Å from the P.", "energy_eV": {"HSE06": 3420.223}, "of_which_Kumagai_Oba_correction_eV": 0.239, "nearest_atoms": ["P -0.36 -0.34 -0.23", "N 1.56 -0.59 -0.43", "N 0.35 2.29 -0.48", "N 0.34 0.31 2.32", "Ga -1.11 -2.48 0.30", "Ga -1.11 -0.54 -2.44", "Ga -2.71 0.46 0.32"], "next_state_found": {"method": "HSE06", "higher_by_eV": {"HSE06": 0.48}, "net_spin_μB": 0, "structure": "One P lies 0.73 Å from a 4-fold site of N, with 3 Ga at 2.33 to 2.35 Å and 3 N at 2.63 to 2.78 Å. A 4-fold site of Ga is empty, 1.22 Å from the P. Its largest moments, in μB, are 0.37 on N and -0.37 on N. With opposed moments it may be a broken-symmetry stand-in, in which case the true spin state and the gaps to other spins may differ."}}, {"method": "HSE06", "charge": -2, "stable_for_fermi_levels_eV": [2.41, 2.9], "net_spin_μB": 1, "structure": "One P lies 0.61 Å from a 4-fold site of N, with 3 Ga at 2.28 to 2.29 Å and 3 N at 2.82 to 2.84 Å. A 4-fold site of Ga is empty, 1.34 Å from the P. Its largest moments, in μB, are 0.42 on P, 0.12 on N, 0.12 on N and 0.12 on N.", "energy_eV": {"HSE06": 3422.637}, "of_which_Kumagai_Oba_correction_eV": 0.808, "nearest_atoms": ["P -0.55 -0.31 -0.22", "N 0.52 2.28 -0.48", "N 2.25 -0.70 -0.49", "N 0.51 0.29 2.35", "Ga -0.97 -2.49 0.29", "Ga -2.65 0.40 0.30", "Ga -0.96 -0.56 -2.46"], "next_state_found": {"method": "HSE06", "higher_by_eV": {"HSE06": 0.16}, "net_spin_μB": 1, "structure": "One P lies 0.55 Å from a 4-fold site of N, with 3 Ga at 2.27 Å and 3 N at 2.88 to 2.90 Å. A 4-fold site of Ga is empty, 1.40 Å from the P. Its largest moments, in μB, are 0.43 on P, 0.12 on N, 0.12 on N and 0.11 on N."}}, {"method": "HSE06", "charge": -3, "stable_for_fermi_levels_eV": [2.9, 3.2], "net_spin_μB": 0, "structure": "One P lies 0.58 Å from a 4-fold site of N, with 3 Ga at 2.24 to 2.25 Å. A 4-fold site of Ga is empty, 1.36 Å from the P.", "energy_eV": {"HSE06": 3425.54}, "of_which_Kumagai_Oba_correction_eV": 1.699, "nearest_atoms": ["P 0.00 0.64 -0.22", "N -1.81 -1.69 -0.52", "N 1.81 -1.70 -0.51", "Ga -1.63 2.10 0.25", "Ga 1.63 2.10 0.26", "Ga 0.00 1.15 -2.41", "N -0.01 -0.64 2.50"], "next_state_found": {"method": "HSE06", "higher_by_eV": {"HSE06": 0.09}, "net_spin_μB": 0, "structure": "One P lies 0.55 Å from a 4-fold site of N, with 3 Ga at 2.23 Å. A 4-fold site of Ga is empty, 1.40 Å from the P."}}], "search": {"charges_tried": [-5, -4, -3, -2, -1, 0, 1], "r2SCAN_relaxations_in_the_small_cell": 231, "r2SCAN_relaxations_in_the_main_cell": 36, "HSE06_relaxations": 26}, "host_crystal": {"lattice": "relaxed in r²SCAN", "primitive_cell_Å": ["3.1830 0.0000 0.0000", "-1.5915 2.7566 0.0000", "0.0000 0.0000 5.1833"], "atoms_Å": ["Ga 0.0000 1.8377 0.0001", "Ga 1.5915 0.9189 2.5917", "N 0.0000 1.8377 1.9530", "N 1.5915 0.9189 4.5447"], "static_permittivity_in_r2SCAN_xx_yy_zz": [9.6, 9.6, 10.6], "supercells": {"small": {"atoms": 72, "nearest_image_Å": 9.9}, "main": {"atoms": 156, "nearest_image_Å": 12.6, "matrix": [[3, -1, 1], [-2, -3, 2], [1, -2, -2]], "k_point": [0.23, 0.27, 0.25]}, "large": {"atoms": 312, "nearest_image_Å": 16.4}}}, "notes_on_the_results": {"notes_with_values_in_HSE06_unless_they_name_another_method": ["P_N–v_Ga(0) is metastable: in r²SCAN the same atoms are 1.82 eV lower as another defect, which isn't counted and wasn't itself searched. There: One P lies on a 4-fold site of Ga, with 3 N at 1.77 to 1.78 Å. A 4-fold site of N is empty, 1.99 Å from the P. Its largest moments, in μB, are 0.22 on Ga and 0.14 on Ga.", "P_N–v_Ga(0) is metastable: in HSE06 the same atoms are 2.38 eV lower as another defect, which isn't counted and wasn't itself searched. There: One P lies on a 4-fold site of Ga, with 3 N at 1.76 to 1.77 Å. A 4-fold site of N is empty, 1.99 Å from the P. Its largest moments, in μB, are 0.23 on Ga and 0.16 on Ga.", "In HSE06, for Fermi levels from 0.00 to 1.84 eV, the atoms of P_N–v_Ga are lowest at the charge +1, by up to 4.21 eV, with an atom on or near another's site. That is taken as another defect and isn't counted, so the charges that are given as stable there are only metastable. There: One P lies on a 4-fold site of Ga, with 3 N at 1.73 to 1.74 Å. A 4-fold site of N is empty, 1.97 Å from the P. Its largest moments, in μB, are 0.34 on Ga, 0.32 on Ga, 0.28 on P and 0.23 on Ga.", "No state of P_N–v_Ga(+1) was found, as each relaxation that ended had changed it into other defects or distorted the whole cell.", "v_Ga(+1) has another spin within 0.1 eV, so its spin is undecided.", "v_Ga(0) has another spin within 0.1 eV, so its spin is undecided.", "v_Ga(+2) has a state in which atoms of the host have joined or left their sites to take the further holes, which isn't counted. It would lie under the less positive charges for a Fermi level below 0.34 eV.", "v_Ga(+3) has a state in which atoms of the host have joined or left their sites to take the further holes, which isn't counted. It would lie under the less positive charges for a Fermi level below 0.28 eV."]}, "run_times": ["search of many r²SCAN relaxations, four at a time, in the small cell, 11 runs (71 to 72 atoms): 339 to 2,184 s each on 16 vCPUs (AMD EPYC).", "r²SCAN relaxation, in the main cell, 43 runs: 49 to 547 s each on 8 vCPUs (AMD EPYC, Intel Xeon).", "HSE06 band edges, in the primitive cell (4 atoms): 11 s on 32 vCPUs (AMD EPYC).", "r²SCAN band edges, in the primitive cell, 2 runs (4 atoms): 6 to 9 s each on 32 vCPUs (AMD EPYC).", "HSE06 relaxation, in the main cell, 27 runs: 6 to 29 s each on one H100.", "HSE06 relaxation, in the main cell, which ended unfinished: 31 s on one H100.", "r²SCAN relaxation, in the large cell: 58 s on 32 vCPUs (AMD EPYC).", "r²SCAN relaxation, in the large cell, 4 runs: 7 to 28 s each on one H100."]}